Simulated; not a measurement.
{"formula": "Zr", "space_group": "P6/mmm", "property": "barrier to an atom's migration", "of": {"atom": "Zr", "mechanism": "vacancy", "path": "the easiest that leads in all three directions"}, "method": {"name": "r²SCAN in a supercell, on paths from nudged elastic bands in the learned potential PET-MAD", "program": "The DFT code, with UPET 0.3.1 and ASE 3.30 for the paths", "known_error": "For vacancies in eight pure metals in our tests, plain r²SCAN missed measured barriers by 0.12 eV on average."}, "notes": ["The barrier is the least energy, above the lowest form of one isolated vacancy, at which the hops that were found join into one network in three directions. The energy to make the vacancy, its binding to other defects, and zero-point motion are left out.", "The supercell has 54 atoms and repeats every 10.8 Å, with the crystal's lattice held. The vacancy is neutral, since the crystal is a metal.", "The potential's own figures and the size corrections come from structures that the learned potential PET-MAD relaxed and DFT didn't. The potential was trained on r²SCAN.", "Each energy has its own size correction, for the strain between the defect and its periodic copies, which the potential finds in a cell of 216 atoms.", "An element's sites are numbered in the order in which the structure lists them.", "The search follows a limited number of forms and hops, and can miss a lower path.", "Fixed settings of the search for hops, unless a run says otherwise: BFGS relaxes the defect's forms to 0.015 eV/Å or for 150 steps, whichever comes first. Each hop is first relaxed halfway along, in up to 5 of the roomiest ways past the atoms in between. Only hops that may bear on a barrier, and a few more, get a band, by one of those ways. Another way gets one only if its middle lies below that band's top, so a lower way can be missed. A band starts with 5 to 9 images between its ends, and has springs of 1 eV/Å² and the improved tangent. FIRE moves it to 0.3 eV/Å or for 25 steps, and then, with its top image climbing and looser limits for the others, to 0.04 eV/Å or for 80 steps. A band that passes a resting place is split there. A top image that hasn't settled is then moved on its own, by BFGS. A hop is given up if its ends relax to other places, if over 0.12 eV/Å is left on its top image, or if an atom jumps over 2.2 Å between images. In a larger cell BFGS relaxes each form and saddle to 0.01 eV/Å or for 110 steps, with a saddle kept from moving along its band. Any band still running 120 minutes into the search is stopped, and so is any relaxation at 180 minutes.", "Fixed settings of DFT's correction of a hop: it takes up to 10 quasi-Newton steps, which start from the potential's force constants and move no atom over 0.2 Å. They end once the next is predicted to change the energy by under 0.02 eV, or 0.06 after the last that is allowed, and that change is added. A saddle whose first forces reach 0.15 eV/Å (rms) is also tested by a step off it, if any step is left."], "values": {"barrier_in_all_three_directions_eV": 0.36, "hops_calculated_in_DFT": [{"between": "Zr2 and Zr2", "length_Å": 3.16, "direction": "along c", "saddle_above_the_lowest_form_eV": 0.36}], "neighbours_of_the_moving_atom": {"at_the_limiting_saddle": "9 Zr at 3.08 to 3.14 Å", "nearest_other_atom_there": "Zr at 4.02 Å", "nearest_Zr_there_had_they_not_moved": "2.93 to 3.47 Å", "nearest_Zr_when_it_is_on_its_lattice_site": "11 at 2.91 to 3.31 Å"}, "size_correction_in_the_barrier_eV": 0.08, "by_the_learned_potential_alone": {"barrier_in_all_three_directions_eV": 0.54, "energies_along_the_limiting_hop_without_size_correction_eV": [0.0, 0.12, 0.33, 0.46, 0.43, 0.45, 0.32, 0.11, 0.0], "limiting_hop_bows_by_Å": 0.0}}, "structure": {"cell": {"a": 5.039, "c": 3.157}, "sites": [["Zr", "1a", 0, 0, 0], ["Zr", "2d", "1/3", "2/3", 0.5]], "relaxed_in": "r²SCAN", "starting_structure": "a calculated one from the Materials Cloud three-dimensional crystals database, as copied in the data set Massive Atomic Diversity"}, "ground_state": {"method": "r²SCAN", "program": "dft", "energy_above_hull_meV_per_atom": 0, "magnetic_order": "none"}, "notes_on_the_results": {"notes": ["As the potential relaxes it, without DFT, the vacancy is lowest at Zr2. It is 1.83 eV higher at Zr1.", "The path also needs 1 other kind of hop, with a lower saddle, which this calculation left to the potential.", "On the potential's vacancy and saddle, r²SCAN found forces of 0.10 eV/Å (rms). Relaxing them in r²SCAN moved atoms by up to 0.10 Å. That took 1 step for the vacancy and 1 step for the saddle.", "Of 5 candidate hops, the potential has a finished band for 2. With no correction for the cell's size, it has the limiting hop's top at 0.46 eV. The lowest hop that this calculation left to the potential is one from Zr2 to Zr2, of 2.91 Å along ⟨1 −1 0⟩, with its top at 0.07 eV. Those with no finished band include one from Zr2 to Zr1, of 3.31 Å, whose roughly relaxed middle lies at 2.16 eV.", "The easiest path, which crosses the crystal in the ab plane, takes 0.22 eV, by a calculation that rests partly on structures which only the potential relaxed.", "In the supercell the potential has 0.07 eV for the saddle that limits its own easiest path, and on the same structures, with no atom moved, a second potential, PET-OMat, has 0.23 eV."]}, "run_times": {"this_property": ["The learned potential PET-MAD, relaxations and nudged elastic bands for a vacancy's hops, then single points of the smaller cell in PET-OMat (53 atoms, at least 2 paths, minima and saddles relaxed again with 215 atoms): 89 s on 16 vCPUs (AMD EPYC).", "The learned potential PET-MAD, finite-difference Hessian to precondition DFT's steps, 2 runs (53 atoms): 42 s each on 4 vCPUs (AMD EPYC).", "r²SCAN single point, 4 runs (53 atoms, 54 k-points): 54 to 65 s each on 16 vCPUs, summing to 3.9 min.", "Together these used 91 vCPU-minutes."]}}